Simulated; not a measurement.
{"formula": "LaRhO3", "space_group": "Imma", "property": "band gap", "method": {"name": "HSE06, without phonons or spin–orbit coupling, but for the values that name the coupling", "program": "dft", "known_error": "In our tests on 13 compounds of Ru, Rh or Os without moments, to which it gave under 2.3 eV, HSE06's gap was always wider than the measured one, by 0.35 eV on average."}, "structure": {"cell": {"a": 5.487, "b": 7.934, "c": 5.729}, "sites": [["La", "4e", 0, 0.25, 0.4897], ["Rh", "4a", 0, 0, 0], ["O", "4e", 0, 0.25, 0.9008], ["O", "8g", 0.25, 0.0609, 0.25]], "relaxed_in": "r²SCAN", "starting_structure": "a calculated one from the Alexandria database"}, "values": {"band_gap_eV": 2.08, "gap_type": "direct", "valence_top_at": "Γ", "conduction_bottom_at": "Γ", "least_direct_gap_eV": 2.08, "band_gap_with_spin_orbit_eV": 2.08}, "measured": ["Measured on LaRhO3 (perovskite, Pnma): band gap 1.6 eV (approximate value).", "Measured on LaRhO3 (Pnma): band gap 1.35 eV.", "Measured on LaRhO3 (Pnma): band gap 1.6 eV."], "ground_state": {"method": "r²SCAN", "program": "dft", "energy_above_hull_meV_per_atom": 27, "band_gap_eV": 0.72, "magnetic_order": "none"}, "notes_on_the_results": {"notes": ["Spin–orbit coupling doesn't change the gap in r²SCAN on this structure, and so is taken not to change HSE06's.", "The remaining notes are on the crystal's structure and ground state.", "The crystal's relaxation began in space group C2/c with 20 atoms in the primitive cell, and ended within 0.03 Å of the higher symmetry of space group Imma.", "The crystal lies 27 meV per atom above another structure of this formula, a measured one (COD 4511446) in space group Pnma."]}, "run_times": {"this_property": ["HSE06 single point with band energies (10 atoms, 5×5×5 k-mesh, bands at 4 k-points): 17 s on 16 vCPUs (AMD EPYC).", "r²SCAN+SOC single point with band energies (10 atoms, 5×5×5 k-mesh, with a search for the band edges over many further k-points): 7 s on 16 vCPUs (AMD EPYC).", "Together these used 6.4 vCPU-minutes.", "Of these, the runs added for a study of the band edges with spin–orbit coupling (methods run: r²SCAN+SOC) used 1.9 vCPU-minutes.", "A calculation may also rest on runs that weren't added for it."]}}